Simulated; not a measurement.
{"formula": "InTa5S8", "space_group": "C2/m", "property": "orbital make-up of the electronic states", "method": {"name": "r²SCAN, with Löwdin's projections of the states", "program": "our DFT code", "known_error": "In our tests on 61 crystals, our DFT code and VASP agreed within 0.05 eV on a centre and 1 point on a share nine times in ten, but another choice of orbitals often changes a share by 10 to 60% of itself, and typically moves a centre by 0.1 eV, or by 0.3 for an early metal's d and 0.7 for a metal's p."}, "notes": ["Our DFT code projects the states on free atoms' orbitals, made orthogonal by Löwdin's method, and our own script averages over energy, so counts and shares are approximate.", "A shell's centre is the mean energy of the middle 80% of its filled states, over all its element's atoms, and its marks are the means around their 10% and 90% points. Its count includes its share of the bonds, so a formally empty shell has one too.", "Energies are from the Fermi level, and states are counted down to −17 eV. A shell may have gaps between its marks, so its centre is a mean and needn't be a level. Weight in a distant band can pull a mark far out, and the centre too.", "Densities of states are of both spins, and are converged to about 5%, except beside narrow peaks and in dips. Those at the Fermi level are averaged over about 0.1 eV, so beside a steep edge they take in its tail.", "The rest of the states lies in shells that aren't named, such as most elements' outer s, or in no orbital, as between the atoms. Most metals' empty p shells aren't projected on, so their neighbours' counts and shares take in part of that weight.", "These states are calculated without spin–orbit coupling, which would split In 5p and Ta 5d."], "values": {"filled_shells": {"In 5s": {"electrons_per_atom": 1.7, "centre_eV": -4.12, "lower_mark_eV": -7.2, "upper_mark_eV": -2.0}, "In 5p": {"electrons_per_atom": 1.0, "centre_eV": null, "lower_mark_eV": null, "upper_mark_eV": -1.0}, "Ta 5d": {"electrons_per_atom": 4.0, "centre_eV": -3.81, "lower_mark_eV": null, "upper_mark_eV": -0.7}, "S 3p": {"electrons_per_atom": 4.5, "centre_eV": -4.83, "lower_mark_eV": -7.1, "upper_mark_eV": -2.6}}, "states_at_the_fermi_level_per_eV_per_atom": 0.43, "mean_states_per_eV_per_atom_in_ranges_from_the_fermi_level": {"−1.5 to 0 eV": 0.36, "−0.3 to 0 eV": 0.36, "0 to 0.3 eV": 0.53, "0 to 1.5 eV": 0.44}, "shares_at_the_fermi_level_percent": {"Ta 5d": 72, "S 3p": 19, "In 5p": 3, "the rest": 5}, "states_at_the_fermi_level_per_eV_per_atom_of_its_element": {"In 5s": 0.028, "In 5p": 0.18, "Ta 5d": 0.86, "S 3p": 0.14}}, "structure": {"cell": {"a": 17.757, "b": 3.331, "c": 9.334, "beta": 106.26}, "sites": [["In", "2a", 0, 0, 0], ["Ta", "2d", 0, 0.5, 0.5], ["Ta", "4i", 0.1805, 0, 0.5006], ["Ta", "4i", 0.2121, 0, 0.8726], ["S", "4i", 0.083, 0, 0.6645], ["S", "4i", 0.2506, 0, 0.3086], ["S", "4i", 0.3517, 0, 0.0066], ["S", "4i", 0.4121, 0, 0.664]], "relaxed_in": "r²SCAN", "starting_structure": "a calculated one from the Alexandria database"}, "ground_state": {"method": "r²SCAN", "program": "our DFT code", "energy_above_hull_meV_per_atom": 91, "magnetic_order": "none"}, "notes_on_the_results": {"notes": ["Part of In 5p lies far down, among the s bands, which pull its lower mark down to −14.4 eV, and can pull its centre too, which comes out at −6.00 eV, so neither is given as a value.", "Part of Ta 5d lies far down, among the s bands, which pull its lower mark down to −10.1 eV, so that isn't given as a value.", "Within 1.5 eV of the Fermi level the density of states, per eV and atom and averaged over about 0.1 eV, is highest (0.67) at +0.85 eV. It stays above half of that from +0.58 to +1.18 eV. Within 1.5 eV of the Fermi level it is lowest (0.22) at −0.45 eV."]}, "run_times": {"this_property": ["Our DFT code, r²SCAN single point with density of states (14 atoms, 484 k-points, 3,200-point k-mesh for the density of states): 73 s on 16 vCPUs (AMD EPYC)."]}}